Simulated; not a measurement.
{"formula": "AgIn3P2Se2", "space_group": "P-4m2", "property": "infrared spectrum", "method": {"name": "r²SCAN+rVV10, from the harmonic vibrations at Γ and the Born charges, with the response to a field in r²SCAN", "program": "dft", "known_error": "In our tests of r²SCAN on 200 measured infrared and Raman lines of 41 crystals, half of the frequencies were within 1.6% and nine in ten within 7%, soft ones worst, but no intensity was compared with a measurement."}, "notes": ["By symmetry, the optical modes are 3A1, seen in Raman spectra alone; and 4B2 + 7E, seen in both Raman and infrared spectra.", "The lines are at their harmonic, transverse frequencies. Stability away from Γ wasn't calculated. Only some are described one by one, mostly the strongest. Intensities are areas, averaged over directions and for a mole of the formula as it's written. A relative one has the largest as 100, and is null where symmetry forbids the line. Brackets give the direction of the field that is absorbed. Only the main shares of the kinetic energy are given. A line with no motion named may still stretch bonds.", "The remaining notes are on the crystal's structure and ground state.", "r²SCAN+rVV10 puts Cu's and Ag's filled d levels too high, so such a compound's gap is typically 0.6 to 1.1 eV too narrow, and can close."], "structure": {"cell": {"a": 4.173, "c": 12.184}, "sites": [["Ag", "1a", 0, 0, 0], ["In", "1d", 0, 0, 0.5], ["In", "2f", 0.5, 0.5, 0.2598], ["P", "2g", 0, 0.5, 0.3796], ["Se", "2g", 0, 0.5, 0.8686]], "relaxed_in": "r²SCAN+rVV10", "starting_structure": "a calculated one, made by putting other elements into a structure from the Materials Project or the Crystallography Open Database and relaxing it with the learned potential PET-OMat"}, "values": {"infrared_active_lines": 11, "strongest_line_cm-1": 307, "its_intensity_km_per_mol": 982, "total_intensity_km_per_mol": 2077, "highest_polar_longitudinal_frequency_cm-1": 335, "lines": [{"frequency_cm-1": 25, "symmetry": "E (⊥ c)", "relative_intensity": 0, "raman_active": true, "kinetic_energy": "Ag 53%, Se 25%, In 20%"}, {"frequency_cm-1": 145, "symmetry": "B2 (∥ c)", "relative_intensity": 3, "raman_active": true, "kinetic_energy": "In 53%, Se 29%, Ag 17%"}, {"frequency_cm-1": 145, "symmetry": "E (⊥ c)", "relative_intensity": 13, "raman_active": true, "kinetic_energy": "Se 69%, Ag 30%"}, {"frequency_cm-1": 196, "symmetry": "E (⊥ c)", "relative_intensity": 35, "raman_active": true, "kinetic_energy": "Se 63%, In 36%", "motion": "stretches In–Se"}, {"frequency_cm-1": 206, "symmetry": "B2 (∥ c)", "relative_intensity": 16, "raman_active": true, "kinetic_energy": "In 53%, Se 46%", "motion": "stretches In–Se"}, {"frequency_cm-1": 307, "symmetry": "E (⊥ c)", "relative_intensity": 100, "raman_active": true, "kinetic_energy": "P 82%, In 18%", "motion": "stretches In–P"}, {"frequency_cm-1": 316, "symmetry": "E (⊥ c)", "relative_intensity": 4, "raman_active": true, "kinetic_energy": "P 86%", "motion": "stretches In–P"}, {"frequency_cm-1": 318, "symmetry": "B2 (∥ c)", "relative_intensity": 40, "raman_active": true, "kinetic_energy": "P 83%, In 17%", "motion": "stretches In–P"}, {"frequency_cm-1": 330, "symmetry": "A1", "relative_intensity": null, "raman_active": true, "kinetic_energy": "P 91%", "motion": "stretches In–P"}], "all_absorbing_lines_cm-1": [25, 49, 63, 98, 145, 145, 196, 206, 307, 316, 318], "their_relative_intensities": [0, 0, 0, 1, 3, 13, 35, 16, 100, 4, 40]}, "ground_state": {"method": "r²SCAN+rVV10", "program": "dft", "energy_above_hull_meV_per_atom": 12, "magnetic_order": "none"}, "notes_on_the_results": {"notes": ["The Born charges, as means over directions and each element's atoms, are 1.35 for Ag, 2.60 for In, −2.47 for P and −2.10 for Se."]}, "run_times": {"this_property": ["r²SCAN+rVV10 finite-difference Γ-point phonons with their ground state (8 atoms, 243 k-points): 1.8 min on 16 vCPUs (AMD EPYC).", "r²SCAN DFPT permittivity and Born charges with their ground state (8 atoms, 243 k-points, 1,176-point k-mesh for the field's response in a reduced basis): 67 s on 16 vCPUs (AMD EPYC).", "Together these used 46 vCPU-minutes."]}}